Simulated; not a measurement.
{"formula": "SrSnO3", "space_group": "Pm-3m", "property": "point defect", "of": {"defect": "O vacancy"}, "method": {"name": "r²SCAN supercell at one k-point, searched from several starting structures in PBEsol, corrected for its size, and set against HSE06's band edges", "program": "VASP 6.6.1, with our DFT code for the band edges and the permittivity, and pydefect 0.10.1 for the correction", "known_error": "Seven anion vacancies' levels were 0.6 eV from measured ones on average; formation energies were 0.5 eV off for Schottky and Frenkel pairs, nearly all in halides, and a like calculation of neutral oxygen vacancies was 0.8 eV off."}, "notes": ["Charges from +2 to −2 were calculated, in a supercell of 60 atoms whose images lie 9.9 Å apart. There, at one mean-value k-point, away from Γ, VASP relaxed eleven defect structures with PBEsol, and then, with r²SCAN, the best at each charge that the defect held. A relaxation stops, often at its first step in the second functional, once it is predicted to gain under 4 meV more in the first or 8 meV in the second, and that gain is counted. One that runs out of steps may have up to 50 meV left. The size correction (after Kumagai and Oba) uses a static permittivity of 40.", "The remaining notes are on the crystal's structure and ground state.", "The gap of an oxide of Zn, Cd, In or tetravalent Sn in r²SCAN is often half the real one."], "caution": "Some of these results are doubtful; see the notes after them.", "structure": {"cell": {"a": 4.06}, "sites": [["Sr", "1a", 0, 0, 0], ["Sn", "1b", 0.5, 0.5, 0.5], ["O", "3c", 0, 0.5, 0.5]], "relaxed_in": "r²SCAN", "starting_structure": "a calculated one from the Materials Project"}, "values": {"stable_charges": null, "transition_levels": null, "formation_energy_with_fermi_level_at_valence_band_top_eV": null, "formation_energy_with_fermi_level_in_mid_gap_eV": null}, "ground_state": {"method": "r²SCAN", "program": "our DFT code", "energy_above_hull_meV_per_atom": 35, "magnetic_order": "none"}, "notes_on_the_results": {"notes": ["The band edges are HSE06's, by our DFT code, 3.2 eV apart. Aligned by the mean electrostatic potential, HSE06's valence-band top lies 0.81 eV below r²SCAN's, and its conduction-band bottom 0.11 eV above r²SCAN's, whose gap is 2.23 eV with the supercell's settings. These values leave out spin–orbit coupling, which hardly changes the ground state's gap. Unless it is said below, a deep level stays put while those edges move, so its depth changes by that edge's shift.", "The defect's levels aren't settled, since at a charge of +2, +1, 0, −1 and −2 the whole cell rearranged. Started from the same rearrangement, the perfect supercell falls by 2.57 eV in PBEsol, so at the search's rough settings the crystal itself isn't stable.", "The study goes on without counting those runs of the defect, so none of the numbers below is settled. That leaves no calculated state at a charge of +2, +1, −1 and −2, though one there may be stable. It may lie far lower, so any formation energy below may be far too high, and any charge beyond those that were calculated is a guess. Started from the distortion around one of the defect's states, the perfect supercell falls by 2.58 eV in PBEsol, and each state's energy may hold a gain of that kind. The states that are counted give no level in the gap.", "At a charge of 0, its 2 nearest Sn (at first 2.03 Å away) move about 0.25 Å inwards.", "Formation energy, not settled: 1.28 eV with the Fermi level in mid-gap (1.28 eV at the valence-band top and 1.28 eV at the conduction-band bottom), under the conditions of growth that favour the defect most, with a chemical potential, counted from the element at 0 K, of −2.91 eV for O, in equilibrium with elemental Sn and solid Sr₃Sn₂O₇ from the Materials Project. Under the conditions that favour it least, it costs 1.81 eV more.", "At a charge of +2, +1, 0, −1 and −2 at least one starting structure didn't settle, or rearranged the whole cell, and is left out.", "These further numbers aren't settled. States at a charge of +2, +1, 0, −1 and −2 aren't counted, since the whole cell rearranged. If they are counted, then by r²SCAN's own states, at +2, +1, 0, −1 and −2, (+2/+1) lies 0.80 eV below the conduction-band bottom, (+1/0) lies 0.51 eV below the conduction-band bottom, the uncounted state at a charge of −1 misses being stable by 0.45 eV and the uncounted state at a charge of −2 misses being stable by 1.04 eV. A rearranged cell's energy may include the 2.57 eV that the perfect supercell gains too. The formation energy in mid-gap is then −1.82 eV, under the conditions of growth that favour the defect most.", "The remaining notes are on the crystal's structure and ground state.", "The crystal lies 35 meV per atom above another structure of this formula, a measured one (COD 9014162) in space group Pnma."]}, "run_times": {"this_property": ["Our DFT code, r²SCAN single point (5 atoms, 128 k-points): 3 s on 4 vCPUs (AMD EPYC).", "Our DFT code, HSE06 single point (5 atoms, 128 k-points): 6 s on 16 vCPUs (AMD EPYC).", "Our DFT code, r²SCAN single point with band energies (5 atoms, 256 k-points, bands at 4 k-points): 5 s on 4 vCPUs (AMD EPYC).", "Our DFT code, r²SCAN DFPT Γ-point phonons, permittivity and Born charges with their ground state (5 atoms, 128 k-points, further k-points of its own for the field's response): 15 s on 4 vCPUs (AMD EPYC).", "pydefect, finite-size charge corrections, 12 runs: 2 to 3 s each on 4 vCPUs, summing to 30 s.", "Its runs, timed or not, include those on the perfect crystal, and any on an element, but not those behind its hull of competing phases."]}}